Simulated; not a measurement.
{"formula": "SbAsO3", "space_group": "P2_1/c", "property": "point defect", "of": {"defect": "Eu on Sb's site"}, "method": {"name": "r²SCAN+rVV10 supercell at one k-point, searched from several starting structures in PBEsol, corrected for its size, and set against HSE06's band edges", "program": "VASP 6.6.1, with our DFT code for the band edges and the permittivity, and pydefect 0.10.1 for the correction", "known_error": "Levels of a 4f shell weren't checked against measurement, but in r²SCAN Eu's lay 1.1 and 2.9 eV nearer the valence band, in two crystals, than an empirical model of spectra puts them; formation energies were 0.5 eV off for Schottky and Frenkel pairs, nearly all in halides, and a like calculation of neutral oxygen vacancies was 0.8 eV off."}, "notes": ["Charges from +4 to −2 were calculated, in a supercell of 80 atoms whose images lie 10.2 Å apart. There, at one mean-value k-point, away from Γ, VASP relaxed 24 defect structures with PBEsol, and then, with r²SCAN+rVV10, the best at each charge that the defect held. A relaxation stops, often at its first step in the second functional, once it is predicted to gain under 4 meV more in the first or 8 meV in the second, and that gain is counted. One that runs out of steps may have up to 50 meV left. The size correction (after Kumagai and Oba) uses a static permittivity of 7.3 to 11.3 by axis.", "Each charge's spin was set by Hund's rule. An electron that might trap itself beside it wasn't sought. Only the nearest neighbours are listed, so longer bonds may be left out.", "The remaining notes are on the crystal's structure and ground state.", "The gap in r²SCAN+rVV10 is typically 20 to 30% too narrow, by our tests."], "caution": "Some of these results are doubtful; see the notes after them.", "structure": {"cell": {"a": 4.553, "b": 13, "c": 6.735, "beta": 127.26}, "sites": [["Sb", "4e", 0.1846, 0.1444, 0.1772], ["As", "4e", 0.2801, 0.094, 0.7442], ["O", "4e", 0.0162, 0.5935, 0.6658], ["O", "4e", 0.1369, 0.2102, 0.5687], ["O", "4e", 0.3452, 0.6396, 0.4526]], "relaxed_in": "r²SCAN+rVV10", "starting_structure": "a measured one from the Crystallography Open Database"}, "values": {"stable_charges": null, "transition_levels": null, "formation_energy_with_fermi_level_at_valence_band_top_eV": null, "formation_energy_with_fermi_level_in_mid_gap_eV": null}, "ground_state": {"method": "r²SCAN+rVV10", "program": "our DFT code", "energy_above_hull_meV_per_atom": 0, "magnetic_order": "none"}, "notes_on_the_results": {"notes": ["The band edges are HSE06's, by our DFT code, 4.5 eV apart. Aligned by the mean electrostatic potential, HSE06's valence-band top lies 0.44 eV below r²SCAN+rVV10's, and its conduction-band bottom 0.31 eV above r²SCAN+rVV10's, whose gap is 3.76 eV with the supercell's settings. These values leave out spin–orbit coupling, which narrows the ground state's gap by 0.03 eV. Unless it is said below, a deep level stays put while those edges move, so its depth changes by that edge's shift.", "The defect's levels aren't settled, since at a charge of +4 the whole cell rearranged. Started from the same rearrangement, the perfect supercell gains nothing that matters in PBEsol, so the rearrangement is the defect's own, and reaches too far for this cell.", "The study goes on without counting those runs of the defect, so none of the numbers below is settled. That leaves no calculated state at a charge of +4, though one there may be stable. It may lie far lower, so any formation energy below may be far too high, and any charge beyond those that were calculated is a guess. As the Fermi level rises through the gap, the defect's charge goes from 0 to −1. (0/−1) lies 2.35 eV above the valence-band top and 2.15 eV below the conduction-band bottom.", "At a charge of 0, with six unpaired electrons and 96% of the atoms' spin on one Eu, it has 5 O at 2.24 to 2.68 Å, where Sb had 4 O at 1.99 to 2.76 Å. At a charge of −1, with seven unpaired electrons and 98% of the atoms' spin on one Eu, it has 5 O at 2.38 to 2.70 Å, where Sb had 4 O at 1.99 to 2.76 Å, and lies 0.4 Å off the site.", "Formation energy, not settled: 1.25 eV with the Fermi level in mid-gap (1.25 eV at the valence-band top and −0.90 eV at the conduction-band bottom), under the conditions of growth that favour the defect most, with chemical potentials, counted from the elements at 0 K, of −5.53 eV for Eu and −0.39 eV for Sb, in equilibrium with elemental As, solid Eu₅Sb₃O₁₄ (structure by analogy) and solid EuAsO₄ (structure by analogy). Where the energy is below zero, the defect would form until it had moved the Fermi level.", "At a charge of −1 the defect can capture a hole from the valence-band top, which frees 2.35 eV. Its luminescence isn't settled, since its levels aren't, so these numbers are only for information. The atoms then move, by 3.0 amu^½ Å in mass-weighted distance, and give 0.55 eV to phonons, so the emission peaks at 1.79 eV. Of that relaxation, 0.19 eV is the correction for the cell's size, mostly for the ions' polarisation beyond it. The motion and its forces are only those within the cell. By the forces that set off that motion, the phonons' mean energy is 43 meV, and so the Huang–Rhys factor is 13. That makes the band 0.36 eV wide at half its height in the cold, and 0.44 eV at 300 K. The two states' parabolas cross 1.5 eV up, which is the classical barrier to capture without light. Any error in HSE06's gap passes into these energies.", "At a charge of +4 at least one starting structure didn't settle, or rearranged the whole cell, and is left out. Where Eu has a partly filled d or f shell, its levels are less sure, since r²SCAN misplaces such a shell. At a charge of +3 a state with seven unpaired electrons lay lowest in PBEsol, but had some of its charge in a band. So the one that was kept, with three unpaired electrons, may be an excited state, and that charge more stable than it seems. Spin–orbit coupling is left out, though it is strong in the f shell of Eu.", "These further numbers aren't settled. A state at a charge of +4 isn't counted, since the whole cell rearranged. If it is counted, then by r²SCAN+rVV10's own states, at +4, +3, +2, +1, 0, −1 and −2, (+4/0) lies 0.26 eV above the valence-band top."]}, "run_times": {"this_property": ["Our DFT code, r²SCAN single point (20 atoms, 30 k-points): 13 s on 4 vCPUs (AMD EPYC).", "Our DFT code, r²SCAN single point (20 atoms, 112 k-points): 9 s on 16 vCPUs (AMD EPYC).", "Our DFT code, r²SCAN single point with band energies, 2 runs (20 atoms, 30 k-points): 9 s (bands at 48 k-points) and 10 s (bands at 83 k-points) on 16 vCPUs (AMD EPYC).", "Our DFT code, r²SCAN single point with band energies, 2 runs (20 atoms): 17 s (30 k-points, bands at 20 k-points) and 18 s (72 k-points, bands at 4 k-points) on 4 vCPUs (AMD EPYC).", "Our DFT code, HSE06 single point with band energies (20 atoms, 16 k-points, bands at 3 k-points): 73 s on 16 vCPUs (AMD EPYC).", "Our DFT code, r²SCAN DFPT Γ-point phonons, permittivity and Born charges with their ground state (20 atoms, 30 k-points, further k-points of its own for the field's response): 62 s on 16 vCPUs (AMD EPYC).", "pydefect, finite-size charge corrections, 31 runs: 2 to 3 s each on 4 vCPUs, summing to 72 s.", "Its runs, timed or not, include those on the perfect crystal, and any on an element, but not those behind its hull of competing phases."]}}